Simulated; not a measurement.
{"formula": "NiPtAu2", "space_group": "P4mm", "property": "Mössbauer parameters", "of": {"nucleus": "197Au"}, "method": {"name": "r²SCAN", "program": "dft", "known_error": "Those of linear gold(I) were 11 to 38% too small, and those of square-planar gold(III) up to 1.9 mm/s off, most of all where the measured one is near zero. These runs use the DFT code's usual PAW data, as the ground state did."}, "notes": ["The hyperfine field rests on the calculated magnetic order, leaves out its orbital and dipolar parts, which can be as large, and isn't given as a value. It has hardly been tested at this nucleus, and may be several times off.", "Spin–orbit coupling is left out, which can move the gradients at and beside Pt and Au. In our tests it moved some heavy elements' by next to nothing, and Bi's in Bi₂Se₃ by over half.", "The gradients are those of the magnetic state, whose order, uneven filling of the orbitals or slight distortion can give a site a gradient or an asymmetry that the structure's symmetry forbids.", "The remaining notes are on the crystal's structure and ground state.", "r²SCAN can give a metal moments that are too large, or that the real one lacks, and can choose the wrong order."], "caution": "The crystal's structure or ground state is in some doubt; see the notes after the results.", "structure": {"cell": {"a": 2.818, "c": 7.71}, "sites": [["Ni", "1a", 0, 0, 0], ["Pt", "1b", 0.5, 0.5, 0.2095], ["Au", "1a", 0, 0, 0.4823], ["Au", "1b", 0.5, 0.5, 0.7669]], "relaxed_in": "r²SCAN", "starting_structure": "a calculated one from the Alexandria database"}, "values": {"sites": {"Au1": {"isomer_shift_mm_per_s": null, "quadrupole_splitting_mm_per_s": 0.13, "Vzz_1e21_V_per_m2": 1.25, "asymmetry": 0, "Vzz_axis": "along c", "contact_hyperfine_field_T": null}, "Au2": {"isomer_shift_mm_per_s": null, "quadrupole_splitting_mm_per_s": 0.24, "Vzz_1e21_V_per_m2": 2.24, "asymmetry": 0, "Vzz_axis": "along c", "contact_hyperfine_field_T": null}}}, "ground_state": {"method": "r²SCAN", "program": "dft", "energy_above_hull_meV_per_atom": 69, "magnetic_order": "antiferromagnetic", "kind_of_order_is_decided_in_this_method": false}, "notes_on_the_results": {"notes": ["The parameters are for atoms at rest. Velocities are for the γ ray of 77.3 keV. The splitting has the sign of eQVzz, for the ground level's tabulated quadrupole moment Q of +547 mb (Stone, IAEA, INDC(NDS)-0833, 2021). A site's number counts its element's sites in the structure's order.", "At Au1 the isomer shift comes out as −0.52 mm/s.", "At Au1 the calculation gives a contact hyperfine field of size 8.7 T.", "At Au2 the isomer shift comes out as +0.67 mm/s.", "At Au2 the calculation gives a contact hyperfine field of size 51.8 T.", "By Löwdin's projections in the DFT code, Au1's d orbitals hold 9.75 electrons, and dxy + dx²−y² − (dxz + dyz)/2 − dz² is 0.00, with z along the axis of Vzz; Au2's d orbitals hold 9.74 electrons, and dxy + dx²−y² − (dxz + dyz)/2 − dz² is −0.01, with z along the axis of Vzz. These counts move charge from anions to cations, so they compare only between sites with like neighbours, and to about 0.03 electron. A positive imbalance makes Vzz more positive, but uneven p orbitals, which aren't counted, often outweigh it.", "The isomer shift is against a source in Pt, from the density at the nucleus by a straight line that is fitted to the measured shifts of 12 sites. It misses those by nearly a fifth of their range, so the shift isn't given as a value.", "The remaining notes are on the crystal's structure and ground state.", "The magnetic order is undecided, since the lowest states are too close to rank with confidence."]}, "run_times": {"this_property": ["r²SCAN single point with electric field gradients (8 atoms, 3,528 k-points, spin-polarised): 43 s on 16 vCPUs (AMD EPYC).", "r²SCAN single point with electric field gradients on a coarser k-mesh as a check (8 atoms, 1,536 k-points, spin-polarised): 5.1 min on 4 vCPUs (Intel Xeon).", "r²SCAN single point (8 atoms, 1,728 k-points, spin-polarised): 93 s on 16 vCPUs (AMD EPYC).", "Together these used 57 vCPU-minutes."]}}